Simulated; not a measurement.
{"step": "SiFN(CH3)2* → SiN(CH3)2* + F*", "face": "NiSi(010)", "about": "Part of a network of reactions for the thermal atomic layer deposition of NiSi on itself. The slab was cut from the crystal at rev-vdW-DF2's lattice (a = 5.156, b = 3.364, c = 5.600 Å), and is 6.7 Å thick, with its lowest 40% of atoms held and Ni and Si outermost. In rev-vdW-DF2 its surface energy is 16% above that of the lowest face that was tried, (111), at chemical potentials midway between those of the film's equilibria with its two neighbouring solids. In rev-vdW-DF2's tests of this slab with Cl, CO and an adatom, a finer k-mesh than the energies' moved an energy of adsorption by up to 0.01 eV (0.9%), a wider cell (where the site was the same) by 0.05 eV (3.9%), and more held layers by 0.03 eV (2.3%), where the percentages are of those energies' mean size. Large adsorbates in the wide cell also shift the top atoms sideways, by up to 0.5 Å, which those tests don't cover. ", "method": "Plane-wave PAW DFT in our DFT code. rev-vdW-DF2 made the structures and vibrations, from starts that learned potentials proposed, and r²SCAN+rVV10, optB88-vdW and RPBE are single points on those structures. optB88-vdW is close kin to rev-vdW-DF2, so their agreement shows little, and RPBE has no dispersion, so it binds large fragments too weakly. A star marks what is adsorbed. Each fragment is alone in its cell on a clean face, where a film that grows is crowded and rough. Energies are electronic, with no zero-point energy unless they say so. The slab is Ni40Si40, with its lowest 32 atoms held, in a cell of 1.16 nm² by 25 Å, with a dipole correction. Its k-mesh is 2×2 shifted for structures and 3×3 shifted for energies, which are extrapolated from a Gaussian smearing of 0.2 eV. Each energy had a search for lower electronic states. rev-vdW-DF2's also tested for a magnet, and the other methods have spin only where it found one. Wavenumbers are with the slab held still, so by the reduced mass the stretch of a bond to one of its atoms is too low, by up to about half where that atom is much the lighter. Reactants and products are each at their lowest found, and apart, from runs that aren't among those timed here. Atoms count as bonded within 1.22 times the sum of their covalent radii plus 0.1 Å, and hollows of different stacking aren't told apart.", "search": "The learned potential PET-MAD began 18 scans and 40 guesses with the bonds half made, and refined the lowest, which it also tried at 24 other places. Another learned potential climbed from 32 copies of the lowest tops. DFT tried 2 of the lowest paths, and a lower one may exist. Moves between sites and conformers are taken to be faster than the step. One calculator jumped between all these structures, which is the likely cause of any warning on its trajectory's energy.", "known_errors": ["Against 15 barriers of small molecules on Ru, Rh, Ir and NiAl, derived from measurements (three are those of functionals that match molecular beams, one of them RPBE), the mean absolute error was 0.41 eV (46% of the mean size) in rev-vdW-DF2, 0.50 (55%) in r²SCAN+rVV10, 0.35 (39%) in optB88-vdW and 0.16 (18%) in RPBE. On average rev-vdW-DF2 put the 7 from the gas 0.56 eV (77%) too low, the 5 splittings on the surface 0.29 eV (31%) too low and the 3 recombinations 0.28 eV (22%) too high. In rev-vdW-DF2, 29 differences between them of over 0.2 eV (0.87 on average) were 58% off, and 86% had the right sign. So rev-vdW-DF2 missed our pass mark (0.2 eV and 25%, with differences under 50% off and 85% right in sign). RPBE met it. Trends between faces are barely tested. No measured case had a halogen, a precursor or a large ligand, or was on Mo or a silicide.", "A random 162 steps were searched again on PET-MAD alone, about three times as hard and from another seed. In rev-vdW-DF2 its top was over 0.1 eV lower (about 14% of a typical barrier) in 24, and that much higher in 11. Only 10 of the lower ones were converged saddles that lead to the products, and those were at most 0.5 eV lower.", "As a test of the program alone, VASP made r²SCAN+rVV10 single points on the same structures for 1099 steps of smaller fragments without spin. Its barriers differed from our DFT code's by a mean 0.004 eV (0.6% of their mean size), and by at most 0.03."], "outcome": "The top is a saddle that was converged on DFT's forces, with a negative curvature along its mode. DFT relaxations from its two sides gave the structures before and after it. Those could stop at 0.05 eV/Å, so either may be a shelf and no true minimum.", "top_above_the_reactants_eV": {"rev-vdW-DF2": 0.97, "r²SCAN+rVV10": 1.1, "optB88-vdW": 0.92, "RPBE": 0.66, "range": "0.44 eV, 48% of their mean size (0.18 eV without RPBE)"}, "reaction_energy_eV": {"rev-vdW-DF2": 0.11, "r²SCAN+rVV10": 0.08, "optB88-vdW": 0.13, "RPBE": 0.17, "range": "0.09 eV, 73% of their mean size (0.05 eV without RPBE)", "signs": "agree"}, "rates": {"about": "By transition-state theory, at kT/h over the highest in free energy of the top and the two sides, with no tunnelling, diffusion or count of equivalent paths. Where two fragments meet, a constant is per site, and is to be multiplied by both coverages. The adsorbate's atoms vibrate harmonically on a rigid slab, with imaginary modes and those under 50 cm⁻¹ raised to that, which understates the entropy of what is loosely bound.", "°C": [200, 300, 400], "forward": {"rev-vdW-DF2_zero_point_change_to_the_top_eV": -0.04, "rev-vdW-DF2_prefactor_over_the_top_at_300_°C_per_s": "8.5e+13", "log10_rate_constant_per_s": {"rev-vdW-DF2": [4.0, 5.8, 7.1], "r²SCAN+rVV10": [2.6, 4.7, 6.1], "optB88-vdW": [4.5, 6.2, 7.4], "RPBE": [7.3, 8.6, 9.4], "range": [4.7, 3.9, 3.3], "range_without_RPBE": [1.9, 1.5, 1.3]}}, "backward": {"rev-vdW-DF2_zero_point_change_to_the_top_eV": -0.02, "rev-vdW-DF2_prefactor_over_the_top_at_300_°C_per_s": "6.5e+13", "log10_rate_constant_per_s": {"rev-vdW-DF2": [4.8, 6.4, 7.6], "r²SCAN+rVV10": [3.1, 5.0, 6.3], "optB88-vdW": [5.6, 7.0, 8.1], "RPBE": [8.8, 9.7, 10.4], "range": [5.7, 4.7, 4.1], "range_without_RPBE": [2.5, 2.0, 1.8]}}}, "in_rev-vdW-DF2": {"apart": {"SiFN(CH3)2*": "N to 1 Si; Si to 1 Ni and 2 Si", "SiN(CH3)2*": "N to 1 Si; Si to 1 Ni and 2 Si", "F*": "F to 1 Si"}, "along_the_path": {"before": {"eV_against_the_top_on_the_structures_mesh": -0.9, "parting_Si10–F11_Å": 1.63, "bonded": "N to 1 Si; Si to 1 Ni and 1 Si"}, "top": {"eV_against_the_top_on_the_structures_mesh": 0.0, "parting_Si10–F11_Å": 1.73, "bonded": "Si to 1 Ni and 2 Si"}, "after": {"eV_against_the_top_on_the_structures_mesh": -0.81, "parting_Si10–F11_Å": 3.25, "bonded": "Si to 2 Ni and 2 Si; F to 1 Si"}}, "at_the_top": {"bonds_to_the_slab_Å": {"Si10–Ni(s)": [2.28], "Si10–Si(s)": [2.36, 2.72]}, "own_bonds_Å": {"C1–N5": 1.45, "N5–C6": 1.46, "N5–Si10": 1.71, "Si10–F11": 1.73}, "bader_charge_e": 0.04, "bader_charges_e": {"C1": 0.35, "N5": -1.46, "C6": 0.35, "Si10": 1.64, "F11": -0.88}, "work_function_eV": {"clean": 5.01, "with_it": 4.56}, "d_band_centre_of_the_bonded_atoms_when_clean_eV": -1.77, "largest_move_of_a_slab_atom_Å": 0.17, "wavenumbers_cm-1": "74i 39 66 82 113 145 159 200 210 240 289 373 387 569 672 974 1052 1076 1121 1159 1272 1395 1419 1420 1430 1446 1467 2886 2890 2925 2935 2996 3002", "structure_Å": "C1 0.00 0.00 3.50; H2 -0.84 -0.27 2.84; H3 0.02 1.10 3.60; H4 -0.19 -0.44 4.49; N5 1.25 -0.49 2.94; C6 2.43 -0.14 3.73; H7 2.38 -0.58 4.74; H8 3.34 -0.51 3.24; H9 2.51 0.96 3.83; Si10 1.40 -1.39 1.49; F11 1.93 -2.97 1.94; Si(s) 3.20 -0.84 0.07; Si(s) 1.02 -3.58 -0.08; Ni(s) -0.28 -1.76 0.00"}}, "run_times": ["a search for a fragment's poses with the learned potential PET-MAD (91 atoms): 703 s on 16 vCPUs (Intel Xeon).", "a search for a step's saddles with the learned potential PET-MAD (91 atoms): 679 s on 16 vCPUs (AMD EPYC).", "rev-vdW-DF2 search for a saddle and its ends in our DFT code, with the learned potential PET-MAD choosing the steps (91 atoms): 2,209 s on 16 vCPUs (Intel Xeon).", "rev-vdW-DF2 relaxation of a slab in our DFT code (80 atoms): 40 s on 16 vCPUs (Intel Xeon).", "rev-vdW-DF2 single point on a slab in our DFT code, with a search for lower electronic states, 3 runs (80 to 91 atoms): 38 to 545 s each on 16 vCPUs (AMD EPYC, Intel Xeon).", "r²SCAN+rVV10 single point on a slab in our DFT code, with a search for lower electronic states, 2 runs (80 to 91 atoms): 212 to 477 s each on 16 vCPUs (AMD EPYC, Intel Xeon).", "optB88-vdW single point on a slab in our DFT code, with a search for lower electronic states, 2 runs (80 to 91 atoms): 35 to 99 s each on 16 vCPUs (AMD EPYC, Intel Xeon).", "RPBE single point on a slab in our DFT code, with a search for lower electronic states, 2 runs (80 to 91 atoms): 28 to 118 s each on 16 vCPUs (AMD EPYC, Intel Xeon).", "searches for saddles and their ends with a learned potential, and not DFT (91 atoms): 38 s on one shared H100.", "rev-vdW-DF2 force constants of an adsorbate by finite differences in our DFT code, 2 runs (91 atoms): 949 to 1,892 s each on 16 vCPUs (Intel Xeon)."]}